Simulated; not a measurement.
{"defect": "interstitial H", "place": "0.5 Å into the amorphous Al₂O₃ from interface 1, the upper (001) face of Si under Al₂O₃", "stack": "Al₂O₃ on Si(001)", "series": ["interstitial H in a stack of Al₂O₃ on Si(001), by its depth at interface 1, the upper (001) face of Si under Al₂O₃"], "model": "The clean cell has 255 atoms and is 10.9 × 10.9 Å in the plane. It repeats 17 Å of Si and 15 Å of amorphous Al₂O₃, with no vacuum. The cell is a periodic stack of 17 Å of Si(001), at its own r²SCAN lattice in the plane, and 15 Å of amorphous Al₂O₃, of about 3.2 g/cm³. The channel's two faces have 24 Si–O and 4 Si–H bonds, and 2 Si–Si between their own atoms. The film has just enough oxygen to close every shell. It was chosen from several such quenches for a clean gap and a weak field in the channel, in r²SCAN. r²SCAN made and undid 12 defects in it, to let it settle, and relaxed its atoms and its period. A real interface has many local structures, and this is only one model. The disorder of so small a cell leaves a built-in field of about 0.7 V/nm in the film, in HSE06, which shifts its levels with depth.", "method": "Plane-wave PAW DFT in our DFT code, with waves that fade out about a cutoff of 510 eV and end at 561, the one k-point (¼, ¼, ¼) and 0.01 eV of Gaussian smearing. The meta-GGA r²SCAN and the screened hybrid HSE06 each relaxed all the atoms, at a fixed lattice. The learned potential PET-MAD, which knows no charge, relaxed 74 starts near this site and proposed 32 forms. Rough neutral single points, and then the relaxed states' orbitals, suggested which charges could be stable with the Fermi level between about -1.6 and 2.7 eV on HSE06's scale below. No charge past ±4 was tried, nor past ±2 in a cell that differs from the clean one only by an O atom or an added H. r²SCAN relaxed the likeliest forms, and some that were built by rule, with the charge +1, 0 or −1. In each charge that it held, it also relaxed any new form among the lowest two that another learned potential found from those forms and 32 or more distortions. That search had two rounds, whose starts and forms are counted together, repeats included. The second had more and other distortions, and handed up to twice as many forms to r²SCAN. HSE06 relaxed the lowest of them and further starts, with the charge +1, 0 or −1. Each charge's lowest state was then solved again, in every functional, with a free spin and a search for lower electronic states. A charge counts only if it stays at the defect. Its periodic images are removed by this study's own solution of Komsa and Pasquarello's model, with a Gaussian charge and a fitted dipole between layers of calculated permittivity, lined up at the far atoms. As a check, HSE06 relaxed each state again in a cell of twice the area, without that search. A layer's band edges are calculated apart, in the same functional on a k-mesh, and lined up by the potential at its inner atoms. They are the bulk material's, and lack a thin layer's confinement, though a monolayer's are those of the lone sheet. A crystal's have r²SCAN's shift from spin–orbit coupling, which nothing else has, and a glass's lie in the tails of its bands. No energy has vibrations or temperature.", "known_errors": "Against 10 measured levels of dangling bonds at Si and SiC under SiO₂, HSE06 was 0.58 eV off on average (28% of the gap). That failed our check, as it did no better between like cases than predicting no change. On Si its +1/0 levels were on average 0.31 eV too low (28%), and its 0/−1 levels 0.13 eV too high (12%). On SiC those of a C adatom over a second-layer C, which may not be the measured centre, were 2.01 eV too high (62%). Against 46 measured levels of main-group defects in bulk crystals, placed in the middle of such stacks' channels, HSE06 gave a value for 43, and was 0.13 eV off on average (7% of the gap). That missed our marks, but beat predicting no change between like cases. Against 24 measured levels of transition metals placed likewise, HSE06 was 0.18 eV off on average (13% of the gap). That passed our check. Against 9 measured levels in insulators, which are less surely assigned, HSE06 gave a value for 7, and was 0.54 eV off on average (8% of the insulator's calculated gap), mostly too low. That missed our marks, but beat predicting no change between like cases. Against 36 measured valence offsets at insulators, HSE06 was 0.73 eV off on average (36% of their size), mostly too low. That missed our marks, but beat predicting no change between like cases. HSE06's isotropic hyperfine couplings were a median of 22% from 9 measured ones. That missed our marks, but beat predicting no change between like cases. This stack's HSE06 barrier for holes from Si into amorphous Al₂O₃, as a mean over its interfaces, is 0.44 eV (14%) under the median of 4 laboratories' measurements, which span 0.8 eV. This stack's HSE06 barrier for electrons from the valence edge of Si into amorphous Al₂O₃, as a mean over its interfaces, is 0.74 eV (22%) under the median of 2 laboratories' measurements. A 4×4 k-mesh moved r²SCAN's formation energies of seven defects by up to 0.03 eV (about 1%) in a stack on Si that is 12 Å wide, and a Si vacancy's by 0.18 eV (about 5%) in one of 11 Å. The search for forms had one round unless the method says two, and it can miss a lower one, above all in a glass. After one round, a harder search put some charge over 0.1 eV lower in r²SCAN in 18 of 70 random defects, by 0.55 eV on average (19% of those formation energies) and up to 1.3. After two, a third round did so in 8 of 50 others, by 0.47 eV on average (23% of those formation energies) and up to 1.0. A state with fewer than two unpaired electrons had our DFT code's light search for lower electronic states, and its standard one lowered none of 180 such states. In 139 defects, VASP's r²SCAN levels on the same structures differed by 0.02 eV on average (0.8% of the first layer's HSE06 gap).", "notes": ["In charge −1 the atoms ended in different forms in HSE06 and r²SCAN, so part of their difference is one of structure.", "In HSE06's charge 0 the defect's rebonding has left Si95 short of a bond, about 5 Å away and 1.8 Å into the Si from interface 1, the upper (001) face of Si under Al₂O₃. In charge 0 an unpaired electron is centred there. A carrier on such an atom counts as staying at the defect, but the place given and the model of the images don't follow it there. ", "The defect may have further levels in its own layer's wider gap, since a charge whose orbital lies in the bands of Si can't be kept on it here.", "In charge +1 it lies 2.5 Å into the amorphous Al₂O₃ from interface 1, the upper (001) face of Si under Al₂O₃.", "At a level outside the gap of Si, one of the two charges would in time give its carrier to those bands. It stays at the defect here, since this thin cell's gap is wider or its own atoms hold it."], "conventions": "Edges, levels and orbitals count from each functional's own valence edge of Si, where that layer comes nearest to the defect. A formation energy has the Fermi level there, and exchanges atoms with H₂ molecules. Atoms keep their numbers in the clean stack. The near atoms' places count from the defect's centre, with z across the layers. Each is at its periodic image nearest that, so a bond may cross the cell's edge. An IAO charge is an atom's charge in our DFT code's intrinsic atomic orbitals. A distortion includes any shift of whole layers against each other, which so small a cell can exaggerate.", "band_edges_eV": {"HSE06": {"Si": {"valence": 0.0, "conduction": 1.13}, "amorphous Al₂O₃": {"valence": -2.23, "conduction": 3.21}}, "HISS": {"Si": {"valence": 0.0, "conduction": 1.41}, "amorphous Al₂O₃": {"valence": -2.66, "conduction": 3.85}}, "TASK": {"Si": {"valence": 0.0, "conduction": 1.0}, "amorphous Al₂O₃": {"valence": -1.89, "conduction": 4.23}}, "r²SCAN": {"Si": {"valence": 0.0, "conduction": 0.76}, "amorphous Al₂O₃": {"valence": -1.63, "conduction": 2.74}}, "G₀W₀ from HSE06, in the bulk crystal, on HSE06's scale, with no like correction to the defect's levels": {"known_error": "G₀W₀'s edges aren't shown to be better than the hybrids'.", "Si": {"valence": -0.55, "conduction": 0.86}}}, "lowest held charges as the Fermi level rises through the gap of Si": {"HSE06": ["+1", "−1"], "HISS": ["+1", "−1"], "TASK": ["+1", "0", "−1"], "r²SCAN": ["+1", "0", "−1"]}, "charge_transition_levels": [{"charges": "+1/0", "eV": {"HSE06": 1.14, "HISS": 1.31, "TASK": 0.56, "r²SCAN": 0.63}, "against Si": {"over the conduction edge": ["HSE06"], "in the gap": ["HISS", "TASK", "r²SCAN"]}, "in_HSE06": {"both_charges_can_be_the_lowest": false, "mass_weighted_distortion_angstrom_root_u": 8.7, "note": "The two charges differ in their bonds, so the distortion and any relaxation energy include that rebonding, which may have a barrier.", "from the edges of Si, eV": {"over_valence": 1.14, "under_conduction": -0.01}, "from the edges of amorphous Al₂O₃, eV": {"over_valence": 3.37, "under_conduction": 2.07}, "at the fixed atoms of charge 0": {"vertical_level_eV": 0.11, "relaxation_energy_eV": 1.03}, "eV in a cell of twice the area": 1.22}}, {"charges": "+1/−1", "eV": {"HSE06": 1.04, "HISS": 1.27, "TASK": 0.75, "r²SCAN": 0.67}, "against Si": {"in the gap": ["HSE06", "HISS", "TASK", "r²SCAN"]}, "in_HSE06": {"both_charges_can_be_the_lowest": true, "mass_weighted_distortion_angstrom_root_u": 8.2, "note": "The two charges differ in their bonds, so the distortion and any relaxation energy include that rebonding, which may have a barrier.", "from the edges of Si, eV": {"over_valence": 1.04, "under_conduction": 0.09}, "from the edges of amorphous Al₂O₃, eV": {"over_valence": 3.27, "under_conduction": 2.17}, "eV in a cell of twice the area": 1.03}}, {"charges": "0/−1", "eV": {"HSE06": 0.94, "HISS": 1.22, "TASK": 0.95, "r²SCAN": 0.71}, "against Si": {"in the gap": ["HSE06", "HISS", "TASK", "r²SCAN"]}, "in_HSE06": {"both_charges_can_be_the_lowest": false, "mass_weighted_distortion_angstrom_root_u": 10.3, "that without the shift of the whole Si against the rest": 9.1, "note": "The two charges differ in their bonds, so the distortion and any relaxation energy include that rebonding, which may have a barrier.", "from the edges of Si, eV": {"over_valence": 0.94, "under_conduction": 0.18}, "from the edges of amorphous Al₂O₃, eV": {"over_valence": 3.17, "under_conduction": 2.27}, "at the fixed atoms of charge 0": {"vertical_level_eV": 1.2, "relaxation_energy_eV": 0.26}, "eV in a cell of twice the area": 0.84}}], "U = E(q+1) + E(q−1) − 2E(q), in eV, by q": {"0": {"HSE06": -0.2, "HISS": -0.09, "TASK": 0.39, "r²SCAN": 0.09}}, "agreement_of_the_functionals": {"formation_energies_of_one_sign": "3 of 3"}, "run_times": ["r²SCAN relaxation in our DFT code, 33 runs (255 to 256 atoms): 63 to 531 s each on 16 vCPUs (AMD EPYC, AMD EPYC 9755, Intel Xeon, Intel Xeon 6975P-C).", "search of the defect's forms with the learned potential PET-MAD, 2 runs (256 atoms): 650 to 729 s each on 16 vCPUs (AMD EPYC).", "r²SCAN single point with a search for lower states in our DFT code, 5 runs (255 to 256 atoms): 123 to 515 s each on 16 vCPUs (AMD EPYC, AMD EPYC 9755, Intel Xeon, Intel Xeon 6975P-C).", "r²SCAN rough single points on the proposed forms in our DFT code, 8 runs (256 atoms): 95 to 229 s each on 16 vCPUs (AMD EPYC, Intel Xeon, Intel Xeon 6975P-C).", "relaxations with a learned potential, and not DFT, 5 runs (256 atoms): 7 to 25 s each on one shared H100.", "HSE06 relaxation in our DFT code, 5 runs (255 to 256 atoms): 289 to 752 s each on 16 vCPUs (AMD EPYC, Intel Xeon).", "HSE06 single point with a search for lower states in our DFT code (255 atoms): 433 s on 32 vCPUs (AMD EPYC).", "HSE06 single point with a search for lower states in our DFT code, 5 runs (256 atoms): 33 to 39 s each on one H100.", "HISS single point with a search for lower states in our DFT code, 3 runs (256 atoms): 47 to 48 s each on one H100.", "HISS single point with a search for lower states in our DFT code (255 atoms): 512 s on 32 vCPUs (AMD EPYC).", "TASK single point with a search for lower states in our DFT code, 3 runs (256 atoms): 11 to 13 s each on one H100.", "TASK single point with a search for lower states in our DFT code (255 atoms): 87 s on 16 vCPUs (AMD EPYC).", "r²SCAN relaxation in our DFT code (255 atoms): 11 s on one H100.", "HSE06 relaxation in our DFT code (510 atoms): 31 s on one H200.", "HSE06 relaxation in our DFT code, 3 runs (511 atoms): 35 to 71 s each on one H100."]}